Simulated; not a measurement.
{"formula": "Mg4IrPtSn2", "space_group": "P-6m2", "property": "orbital make-up of the electronic states", "method": {"name": "r²SCAN, with Löwdin's projections of the states", "program": "our DFT code", "known_error": "In our tests on 61 crystals, our DFT code and VASP agreed within 0.05 eV on a centre and 1 point on a share nine times in ten, but another choice of orbitals often changes a share by 10 to 60% of itself, and typically moves a centre by 0.1 eV, or by 0.3 for an early metal's d and 0.7 for a metal's p."}, "notes": ["Our DFT code projects the states on free atoms' orbitals, made orthogonal by Löwdin's method, and our own script averages over energy, so counts and shares are approximate.", "A shell's centre is the mean energy of the middle 80% of its filled states, over all its element's atoms, and its marks are the means around their 10% and 90% points. Its count includes its share of the bonds, so a formally empty shell has one too.", "Energies are from the Fermi level, and states are counted down to −12 eV, or −17 for Sn 5s and Sn 5p. A shell may have gaps between its marks, so its centre is a mean and needn't be a level. Weight in a distant band can pull a mark far out, and the centre too.", "Densities of states are of both spins, and are converged to about 5%, except beside narrow peaks and in dips. Those at the Fermi level are averaged over about 0.1 eV, so beside a steep edge they take in its tail.", "The rest of the states lies in shells that aren't named, such as most elements' outer s, or in no orbital, as between the atoms. Most metals' empty p shells aren't projected on, so their neighbours' counts and shares take in part of that weight.", "These states are calculated without spin–orbit coupling, which would split Ir 5d, Pt 5d and Sn 5p."], "values": {"filled_shells": {"Ir 5d": {"electrons_per_atom": 8.5, "centre_eV": -2.67, "lower_mark_eV": -4.3, "upper_mark_eV": -1.3}, "Pt 5d": {"electrons_per_atom": 9.3, "centre_eV": -3.95, "lower_mark_eV": -5.2, "upper_mark_eV": -2.4}, "Sn 5s": {"electrons_per_atom": 1.6, "centre_eV": -8.16, "lower_mark_eV": -9.8, "upper_mark_eV": -3.2}, "Sn 5p": {"electrons_per_atom": 3.5, "centre_eV": -3.44, "lower_mark_eV": -6.0, "upper_mark_eV": -0.7}}, "states_at_the_fermi_level_per_eV_per_atom": 0.16, "mean_states_per_eV_per_atom_in_ranges_from_the_fermi_level": {"−1.5 to 0 eV": 0.4, "−0.3 to 0 eV": 0.18, "0 to 0.3 eV": 0.17, "0 to 1.5 eV": 0.22}, "shares_at_the_fermi_level_percent": {"Sn 5p": 42, "Ir 5d": 19, "Pt 5d": 8, "Sn 5s": 4, "the rest": 26}, "states_at_the_fermi_level_per_eV_per_atom_of_its_element": {"Ir 5d": 0.24, "Pt 5d": 0.11, "Sn 5s": 0.027, "Sn 5p": 0.27}}, "structure": {"cell": {"a": 4.565, "c": 8.573}, "sites": [["Mg", "2g", 0, 0, 0.3217], ["Mg", "2h", "1/3", "2/3", 0.169], ["Ir", "1a", 0, 0, 0], ["Pt", "1d", "1/3", "2/3", 0.5], ["Sn", "1e", "2/3", "1/3", 0], ["Sn", "1f", "2/3", "1/3", 0.5]], "relaxed_in": "r²SCAN", "starting_structure": "a calculated one from the Open Quantum Materials Database"}, "ground_state": {"method": "r²SCAN", "program": "our DFT code", "energy_above_hull_meV_per_atom": 0, "magnetic_order": "none"}, "notes_on_the_results": {"notes": ["Within 1.5 eV of the Fermi level the density of states, per eV and atom and averaged over about 0.1 eV, is highest (0.55) at −0.85 eV. Within 1.5 eV of the Fermi level it is lowest (0.16) at the Fermi level."]}, "run_times": {"this_property": ["Our DFT code, r²SCAN single point with density of states (8 atoms, 324 k-points, 2,312-point k-mesh for the density of states): 59 s on 4 vCPUs (AMD EPYC)."]}}